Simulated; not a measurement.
{"formula": "HgSe", "space_group": "P3_221", "property": "point defect", "of": {"defect": "La on Hg's site"}, "method": {"name": "HSE06 supercell at one k-point, with the atoms held where r²SCAN+rVV10 left them after a search in PBEsol, and corrected for its size", "program": "VASP 6.6.1, with our DFT code for the band gap and the permittivities, and pydefect 0.10.1 for the correction", "known_error": "Twenty donors' levels were 0.13 eV from measured ones on average, but the eight deeper than 0.1 eV were 0.3 off and the worst 1.2."}, "notes": ["Charges from +1 to −1 were calculated, in a supercell of 54 atoms whose images lie 12.3 Å apart. There, at one mean-value k-point, away from Γ, VASP relaxed ten defect structures with PBEsol, and then, with r²SCAN+rVV10, the best at each charge that the defect held. A relaxation stops, often at its first step in the second functional, once it is predicted to gain under 4 meV more in the first or 8 meV in the second, and that gain is counted. One that runs out of steps may have up to 50 meV left. The size correction (after Kumagai and Oba) uses a static permittivity of 20 to 29 by axis.", "Only the nearest neighbours are listed, so longer bonds may be left out.", "A shallow level's depth isn't the hybrid's own, since the model takes its mass and permittivity from the study in r²SCAN.", "The remaining notes are on the crystal's structure and ground state.", "Without spin–orbit coupling, a narrow gap in r²SCAN+rVV10 of a compound of Sb, Te, Hg or Tl can be too wide as well as too narrow."], "caution": "Some of these results are doubtful; see the notes after them.", "structure": {"cell": {"a": 4.299, "c": 9.793}, "sites": [["Hg", "3a", 0.3041, 0, "2/3"], ["Se", "3b", 0.4857, 0, "1/6"]], "relaxed_in": "r²SCAN+rVV10", "starting_structure": "a calculated one from the Materials Project"}, "values": {"host_band_gap_eV": 1.42, "stable_charges": [1, 0], "further_charges_may_be_stable": true, "transition_levels": [{"charges": "+1/0", "above_valence_band_eV": 1.41, "below_conduction_band_eV": 0.01, "kind": "shallow donor"}]}, "ground_state": {"method": "r²SCAN+rVV10", "program": "our DFT code", "energy_above_hull_meV_per_atom": 0, "magnetic_order": "none"}, "notes_on_the_results": {"notes": ["VASP then ran HSE06 on two of the defect's structures and on the perfect cell, with the atoms held. Those are the states that were stable in r²SCAN or might become so, with any other spin that lay lowest in PBEsol but that neither of the two could hold, and the hybrid hasn't tested any other charge. The valence-band top is the perfect cell's highest level, moved by r²SCAN's step from its k-point to the true top, and the gap of 1.4 eV is HSE06's by our DFT code. These values leave out spin–orbit coupling, which narrows the ground state's gap by 0.02 eV.", "As the Fermi level rises through the gap, the defect's charge goes from +1 to 0. (+1/0) is shallow: no deeper state of its electron was found, and a hydrogen-like model with a calculated band mass of 0.57 free-electron masses binds it by roughly 0.015 eV. No negative state was found to be stable in the gap.", "Counting from the valence-band top, the study from r²SCAN+rVV10's energies, in the same gap, has (+1/0) shallow, about 0.015 eV from the conduction-band bottom by a hydrogen-like model.", "At a charge of +1, it has 6 Se at 2.87 to 3.19 Å, where Hg had 4 Se at 2.52 to 3.12 Å, and lies 0.5 Å off the site.", "In HSE06 some of the charge is in a band at a charge of 0, so that state is left out.", "Where La has a partly filled d or f shell, its levels are less sure, since its structures and spins come from semilocal functionals, and a hybrid too can misplace such a shell. At a charge of −1 the extra electrons spread widely from each of the search's usual starting structures that settled in PBEsol, whose conduction band lies too low. So four distorted starting structures were relaxed again at a k-point where that band lies 0.48 eV higher. None gave a settled structure with those electrons localised in the gap. A DX centre isn't ruled out.", "These further numbers aren't settled. A state at a charge of 0 isn't counted, since some of the charge is in a band. If it is counted, then by HSE06's own states, at +1 and 0, (+1/0) lies 0.26 eV inside the conduction band. The energy of so spread an electron depends on the cell. At its one k-point, the perfect crystal's lowest empty level lies 0.48 eV above the conduction-band bottom, and the electron gains up to 0.09 eV by exchange with itself."]}, "run_times": {"this_property": ["Our DFT code, r²SCAN single point, 2 runs (6 atoms): 6 s (81 k-points) and 8 s (243 k-points) on 4 vCPUs.", "Our DFT code, r²SCAN single point with band energies, 5 runs (6 atoms): from 3 s (81 k-points, bands at 19 k-points) to 16 s (81 k-points, bands at 69 k-points) on 4 vCPUs, summing to 39 s.", "Our DFT code, HSE06 single point with band energies (6 atoms, 144 k-points, bands at 2 k-points): 47 s on 16 vCPUs (AMD EPYC).", "Our DFT code, r²SCAN DFPT Γ-point phonons, permittivity and Born charges with their ground state (6 atoms, 196 k-points, further k-points of its own for the field's response): 79 s on 4 vCPUs (AMD EPYC 9R45).", "pydefect, finite-size charge corrections, 10 runs: 2 s each on 4 vCPUs, summing to 20 s.", "Its runs, timed or not, include those on the perfect crystal, and the semilocal search for the defect's structures."]}}